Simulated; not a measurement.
{"guest": "Ge", "face": "NbSi₂(10-12)", "about": "Ge in place of Nb, from the face inwards. That bears on whether it gathers at the face of a growing film of NbSi2, or is buried in it. The face was cut from the crystal with a = 4.81, c = 6.61 Å, with Si outermost.", "method": "Plane-wave PAW DFT in VASP 6.6.1, with its usual datasets at 450 eV. rev-vdW-DF2 made the structures, from the proposals of the learned potential PET-MAD. RPBE, BEEF-vdW and r²SCAN+rVV10 are single points on those, with all lengths scaled to each one's own lattice. The face is an ideal one, in a small cell with no other defect, and energies are electronic unless they say otherwise. The slab is Nb24Si52, 10.2 Å thick with its lowest 24 atoms held, in a cell of 1.02 nm² by 23.9 Å. Its k-mesh is 2×2 shifted for structures and 4×3 shifted for energies, which are extrapolated from a Gaussian smearing of 0.2 eV, and have a dipole correction. The slab's runs have no spin, and each state was tested for a magnet from one start in rev-vdW-DF2. As the clean slab relaxed, an atom moved by 0.39 Å from the ideal cut. Against rev-vdW-DF2's, lengths are +0.5% in RPBE, +0.0% in BEEF-vdW, -0.4% in r²SCAN+rVV10. The guest is counted from solid Ge, and the atom that it replaces from solid Nb, which needn't be in equilibrium with this compound.", "search": "One Nb atom was replaced in each of 4 of its planes. At each site, PET-MAD relaxed 32 starts up to 1.5 Å off the site, and DFT the lowest one or two that stayed within 2.4 Å of it and left the other atoms on theirs. Any structure in which whole planes of the film had slid was set aside, even if lower, since these values are for the unfaulted film. The guest may be lower between the atoms, on top of the face, or where a neighbour has filled the site, none of which is sought here, and nor is any barrier.", "known_errors": ["Our check against measurements, mostly quoted ones, had only lone atoms in pure metals, with no halogen and only two on a lattice site. It added the interstitials' zero-point energies. For the deepest H's energy against the enthalpy of solution in the bulk, in 14 cases (H), rev-vdW-DF2 was off by a mean 0.11 eV (24% of their mean size), and by 21% in the changes between them, which met our mark. The first figure is 42% in RPBE, 52% in BEEF-vdW and 23% in r²SCAN+rVV10. For the face's state against the deepest, beside the enthalpy of segregation, in 15 cases (C, S, Si and H), rev-vdW-DF2 was off by a mean 0.29 eV (23% of their mean size), and by 56% in the changes between them, which missed our mark. The first figure is 25% in RPBE, 25% in BEEF-vdW and 30% in r²SCAN+rVV10. Those on a lattice site were off by 0.70 eV (50%) and 0.75 eV (79%), against measurements that we had marked beforehand as weak.", "In random samples, the differences between a case's states and tops moved by a mean 0.01 eV (1% of their mean size) and at most 0.10 eV, in 174 cases, with two more k-points each way in rev-vdW-DF2. Lone atoms' formation energies then moved by a mean 0.01 eV (1% of their mean size) and at most 0.14 eV, in 171 cases. The Bader charges' grid wasn't tested.", "Our DFT code, a second code with its own datasets, differed on the energies between states and tops by a mean 0.02 eV (1% of their mean size) and at most 0.14 eV, in 122 cases, and in r²SCAN+rVV10 by a mean 0.02 eV (1% of their mean size) and at most 0.15 eV, in 122 cases. It didn't repeat the formation energies.", "On lattice sites, a larger slab moved those differences in rev-vdW-DF2 by a mean 0.11 eV (13% of their mean size) and at most 0.53 eV, in 18 cases, and the formation energies by a mean 0.09 eV (5% of their mean size) and at most 0.59 eV, in 20 cases.", "Between the atoms, a larger slab moved those differences in rev-vdW-DF2 by a mean 0.08 eV (4% of their mean size) and at most 0.37 eV, in 9 cases, and the formation energies by a mean 0.05 eV (4% of their mean size) and at most 0.20 eV, in 9 cases.", "With three times the starts, on the same potential, 1 of 119 states and 1 of 15 tops were new or over 0.05 eV lower."], "sites": [{"site_under_the_outermost_atoms_Å": 0.7, "the_guest_lies": "beside or over the vacancy, rather than in it", "formation_energy_eV": {"rev-vdW-DF2": 1.87, "RPBE": 1.93, "BEEF-vdW": 1.87, "r²SCAN+rVV10": 2.15, "range": "0.28 eV, 14% of their mean size", "signs": "agree"}, "energy_over_that_at_4.1_Å_eV": {"rev-vdW-DF2": -2.41, "RPBE": -2.38, "BEEF-vdW": -2.61, "r²SCAN+rVV10": -2.63, "range": "0.25 eV, 10% of their mean size", "signs": "agree"}, "in_rev-vdW-DF2": {"move_off_the_site_Å": 1.18, "height_over_the_clean_face's_outermost_atoms_Å": -0.14, "nearest_neighbours_Å": {"Si": [2.63, 2.72, 2.74, 3.05, 3.2], "Nb": [2.74]}, "bader_charge_e": 0.03, "largest_move_of_a_film_atom_Å": 1.26, "it_and_its_neighbours_Å": "Ge 0.00 0.00 -0.14; Si -1.60 1.60 -1.49; Si -0.27 -0.28 -2.83; Si -2.34 -1.37 0.24; Nb -0.34 -2.50 -1.21; Si 2.02 -1.33 -2.00; Si 3.17 -0.42 -0.05"}}, {"site_under_the_outermost_atoms_Å": 1.2, "the_guest_lies": "beside or over the vacancy, rather than in it", "formation_energy_eV": {"rev-vdW-DF2": 2.08, "RPBE": 2.18, "BEEF-vdW": 2.16, "r²SCAN+rVV10": 2.47, "range": "0.39 eV, 18% of their mean size", "signs": "agree"}, "energy_over_that_at_4.1_Å_eV": {"rev-vdW-DF2": -2.2, "RPBE": -2.12, "BEEF-vdW": -2.32, "r²SCAN+rVV10": -2.31, "range": "0.20 eV, 9% of their mean size", "signs": "agree"}, "in_rev-vdW-DF2": {"move_off_the_site_Å": 2.05, "height_over_the_clean_face's_outermost_atoms_Å": 0.15, "nearest_neighbours_Å": {"Si": [2.38, 2.7, 2.79], "Nb": [2.65]}, "bader_charge_e": -0.11, "largest_move_of_a_film_atom_Å": 1.13, "it_and_its_neighbours_Å": "Ge 0.00 0.00 0.15; Si -2.25 0.52 -0.40; Nb 1.44 -1.50 -1.49; Si -0.90 -0.31 -2.38; Si -1.03 -2.46 -0.68"}}, {"site_under_the_outermost_atoms_Å": 3.3, "the_guest_lies": "in the site", "formation_energy_eV": {"rev-vdW-DF2": 3.9, "RPBE": 3.95, "BEEF-vdW": 4.09, "r²SCAN+rVV10": 4.34, "range": "0.44 eV, 11% of their mean size", "signs": "agree"}, "energy_over_that_at_4.1_Å_eV": {"rev-vdW-DF2": -0.38, "RPBE": -0.36, "BEEF-vdW": -0.39, "r²SCAN+rVV10": -0.44, "range": "0.08 eV, 20% of their mean size", "signs": "agree"}, "in_rev-vdW-DF2": {"move_off_the_site_Å": 0.66, "height_over_the_clean_face's_outermost_atoms_Å": -3.17, "nearest_neighbours_Å": {"Si": [2.5, 2.52, 2.53, 2.56, 2.82, 2.84, 2.86, 3.03], "Nb": [2.83, 2.88]}, "bader_charge_e": -0.22, "largest_move_of_a_film_atom_Å": 0.34, "it_and_its_neighbours_Å": "Ge 0.00 0.00 -3.17; Si 0.71 0.51 -0.83; Si -0.55 -0.60 -5.55; Si -2.13 -1.02 -2.28; Si -1.90 1.43 -4.13; Si 1.79 -1.66 -4.59; Nb -0.59 -2.72 -3.70; Si 0.58 -2.01 -1.24; Si 0.66 2.64 -2.28; Nb -1.81 1.53 -1.53; Si 0.63 2.35 -4.98"}}, {"site_under_the_outermost_atoms_Å": 4.1, "the_guest_lies": "in the site", "formation_energy_eV": {"rev-vdW-DF2": 4.28, "RPBE": 4.31, "BEEF-vdW": 4.48, "r²SCAN+rVV10": 4.78, "range": "0.50 eV, 11% of their mean size", "signs": "agree"}, "in_rev-vdW-DF2": {"move_off_the_site_Å": 0.65, "height_over_the_clean_face's_outermost_atoms_Å": -3.84, "nearest_neighbours_Å": {"Si": [2.53, 2.58, 2.63, 2.68, 2.77, 2.79, 2.92, 3.01], "Nb": [2.76, 2.97]}, "bader_charge_e": -0.15, "largest_move_of_a_film_atom_Å": 0.39, "it_and_its_neighbours_Å": "Ge 0.00 0.00 -3.84; Si 2.24 -0.93 -3.14; Si -0.57 -2.21 -5.04; Si 0.68 2.33 -2.84; Si 1.97 1.40 -5.03; Nb 0.79 0.09 -1.20; Si -1.62 1.21 -1.94; Si -0.39 -2.06 -2.00; Si -0.52 -0.07 -6.72; Nb 1.90 -1.13 -5.83; Si -2.86 -0.80 -3.32"}}], "doubts": ["Some of these results are doubtful; see the notes after them."], "notes_on_the_results": {"doubts": ["The state at 0.7 Å has one of the film's atoms 1.3 Å off its site, so its energy includes that rearrangement.", "The state at 3.3 Å isn't the lowest that was found. A structure with one of the film's atoms moved by over 1.5 Å lies 0.36 eV lower, in rev-vdW-DF2 on the structures' mesh, and such structures weren't sought for themselves."]}, "run_times": ["rev-vdW-DF2 single points on a crystal at several volumes in VASP, 3 runs (1 to 9 atoms): 382 to 774 s each on 16 vCPUs (AMD EPYC).", "RPBE single points on a crystal at several volumes in VASP, 3 runs (1 to 9 atoms): 25 to 153 s each on 16 vCPUs (AMD EPYC, Intel Xeon).", "BEEF-vdW single points on a crystal at several volumes in VASP, 3 runs (1 to 9 atoms): 380 to 795 s each on 16 vCPUs (AMD EPYC).", "r²SCAN+rVV10 single points on a crystal at several volumes in VASP, 3 runs (1 to 9 atoms): 96 to 637 s each on 16 vCPUs (AMD EPYC).", "a search with the learned potential PET-MAD, 5 runs (76 atoms): 61 to 157 s each on 16 vCPUs (AMD EPYC, Intel Xeon).", "rev-vdW-DF2 relaxation of a slab in VASP, with the learned potential PET-MAD choosing the steps, 12 runs (76 atoms): 799 to 3,336 s each on 16 vCPUs (AMD EPYC, Intel Xeon).", "rev-vdW-DF2 single point on a slab in VASP, with Bader's charges by critic2, 5 runs (76 atoms): 550 to 4,601 s each on 16 vCPUs (AMD EPYC, Intel Xeon).", "RPBE, BEEF-vdW and r²SCAN+rVV10 single points on a slab in VASP, 5 runs (76 atoms): 4,919 to 9,989 s each on 16 vCPUs (AMD EPYC).", "rev-vdW-DF2 test for spin in VASP, 5 runs (76 atoms): 903 to 5,947 s each on 16 vCPUs (AMD EPYC, Intel Xeon)."]}